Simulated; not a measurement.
{"formula": "NdCo2As2", "space_group": "I4/mmm", "property": "optical response and colour of a metal", "method": {"name": "r²SCAN", "program": "our DFT code", "known_error": "In our tests on 21 metals, its reflectance near 633 nm missed the measured one by 4 percentage points in the median, but by 19 to 28 in copper, TiN and AuAl₂, and in an earlier test by 38 in VN."}, "notes": ["The spectrum is that of independent particles, without local fields or spin–orbit coupling. The free electrons' damping isn't calculated, but taken as 0.1 eV. The transitions between bands are smeared by 0.1 eV, and their lifetimes, which would smooth peaks and dips, are left out.", "A reflectance is a flat surface's at normal incidence, and the colour is that of its mirror reflection in daylight. They and ε are means over polarisations. The film is free-standing and has that mean ε, and the sunlight is AM1.5G. The sphere is far smaller than the wavelength, and a value for a range is a mean over photon energy.", "These are the figures of the magnetic order that is given, and can change much with that order. The plasma energy and colour can be far off if the moments are false. The 4f electrons of Nd are held in the core, so every transition from or to them is missing.", "The lowest plasmon is taken as the first energy at which ε₁ rises through zero with an ε₂ under 2, or under 5 if that zero is sharp. The strongest peak of energy loss can lie far higher. Over 8 eV ε₁ often grazes zero, so the plasmon can be many eV wide, and another zero could have counted. Its energy hasn't been tested against measurement.", "The remaining notes are on the crystal's structure and ground state.", "Nd is calculated as trivalent, with its 4f electrons held in the core, so their moment and levels are left out. Its PAW file is pslibrary's, regenerated with an added f projector that was set by agreement with VASP.", "r²SCAN puts the magnetic metals Cr, Fe and Co too low in energy beside many of their compounds, so one that has been made can seem unstable, most of all where that element is among its competing phases.", "r²SCAN can give a metal moments that are too large, or that the real one lacks, and can choose the wrong order."], "caution": "The crystal's structure or ground state is in some doubt; see the notes after the results.", "structure": {"cell": {"a": 4.041, "c": 10.109}, "sites": [["Nd", "2a", 0, 0, 0], ["Co", "4d", 0, 0.5, 0.25], ["As", "4e", 0, 0, 0.3635]], "relaxed_in": "r²SCAN", "starting_structure": "a calculated one from the Materials Project"}, "values": {"unscreened_plasma_energy_of_free_electrons_eV": 4.15, "least_unscreened_plasma_energy_over_polarisations_eV": 3.74, "polarisation_of_plasmon_and_onset": "along c", "lowest_plasmon_eV": 17.65, "interband_onset_eV": null, "reflectance_percent": {"450 nm": 41, "550 nm": 43, "633 nm": 47, "650 nm": 49}, "permittivity_at_633_nm": {"ε1": 2.0, "ε2": 15}, "interband_ε2": {"0.5 eV": 26, "0.75 eV": 30, "1 eV": 25, "1.25 eV": 21, "1.5 eV": 19, "2 eV": 15, "3 eV": 10, "5 eV": 11}, "colour_CIELAB": {"L*": 72, "a*": 2, "b*": 3, "C*": 3}, "sunlight_absorbed_by_an_opaque_piece_percent": 48, "daylight_through_a_10_nm_film_percent": 32, "width_of_hyperbolic_range_eV": 0.0, "absorption_of_a_small_sphere_in_water_um2_per_um3": {"400 to 700 nm": 17, "700 to 1350 nm": 6.3}, "mean_interband_ε2_from_800_to_2500_nm": 25}, "ground_state": {"method": "r²SCAN", "program": "our DFT code", "energy_above_hull_meV_per_atom": 65, "magnetic_order_without_4f_moments": "ferromagnetic", "kind_of_order_is_decided_in_this_method": false}, "notes_on_the_results": {"notes": ["The free electrons' plasma energy is 4.15 eV (3.7 across c and 4.9 along c). The plasmon is given for light polarised along c, where the crystal conducts best. That polarisation's ε₁ first rises through zero at 2.02 eV, but with an ε₂ of 8.4 that is too damped to count as a plasmon. The lowest zero that is sharp, or has little loss, is the plasmon at 17.65 eV.", "Up to 8 eV, the mean ε₂ of the transitions between bands has a local peak of 30 at 0.7 eV. For light polarised along c, the ε₂ of the transitions between bands is already over 1 at 0.3 eV, the lowest energy that is looked at, so no onset is given. A clear window, in which it stays under 1 just above the plasmon, is looked for only where the plasmon lies under 5 eV.", "At 633 nm, by axis, ε is 3.6 + 19i across c and −1.2 + 8.2i along c. Depending on the polarisation, it reflects 50% across c and 42% along c, a contrast of 8 points.", "The absorption of a small sphere of it in water has no strong, clear peak between 0.5 and 5 eV, but rises to 41 μm² per μm³ by 5 eV. The sphere's plasmon needs ε₁ near −3.5 and a small ε₂.", "From 0.65 eV to 2.01 eV, ε₁ is negative for one polarisation and positive for another, and that is the widest of several such stretches. But to count as hyperbolic it has to be larger in size than ε₂ in both, and no such range is 0.05 eV wide. Within that stretch it comes nearest at 1.24 eV, where ε is 9.3 + 22i across c and −16 + 22i along c.", "The remaining notes are on the crystal's structure and ground state.", "Learned potentials relaxed some other structures of this formula and put them higher, and DFT didn't calculate them, so one may still be lower.", "The magnetic order is undecided, since the lowest states are too close to rank with confidence."]}, "run_times": {"this_property": ["Our DFT code, r²SCAN single point with independent-particle optics (5 atoms, 1,152 k-points, 41 empty bands, spin-polarised): 23 min on 4 vCPUs (AMD EPYC)."]}}